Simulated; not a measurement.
{"formula": "TlGeRuO6", "space_group": "P312", "property": "refractive index and optical absorption", "method": {"name": "r²SCAN by independent particles, moved to HSE06's gap, without excitons, local fields, phonons or spin–orbit coupling", "program": "dft", "known_error": "We have no test on magnets, and in our tests on 54 other crystals with direct gaps over 1.2 eV, it missed the refractive index measured below the gap by 3% on average."}, "notes": ["Spin–orbit coupling, which is left out, may change the gap and this spectrum.", "The onsets share the error of HSE06's gap. In our one test on a magnet of a 4d or 5d metal HSE06's gap was about 2 eV wider than the measured one, and in 44 magnetic insulators of 3d metals it missed by 0.7 eV on average.", "The remaining notes are on the crystal's structure and ground state.", "The magnetic orders were compared without spin–orbit coupling, which is strong on Ru, and can change which is lowest.", "r²SCAN can choose the wrong magnetic order, or give one to a crystal that really has none."], "caution": "Some of these results are doubtful; see the notes after them.", "structure": {"cell": {"a": 5.07, "c": 4.707}, "sites": [["Tl", "1a", 0, 0, 0], ["Ge", "1d", "1/3", "2/3", 0.5], ["Ru", "1f", "2/3", "1/3", 0.5], ["O", "6l", 0.0073, 0.3713, 0.2794]], "relaxed_in": "r²SCAN", "starting_structure": "a calculated one from the Alexandria database"}, "values": {"refractive_index_at_long_wavelengths": 2.56, "electronic_permittivity": 6.55, "refractive_index_at_589_nm": 2.94, "refractive_index_at_589_nm_by_polarisation": {"across c": 3.02, "along c": 2.75}, "birefringence_at_long_wavelengths": 0.199, "birefringence_at_589_nm": 0.37, "abbe_number": null, "onset_of_direct_absorption_at_1_per_μm_eV": 2.3, "onset_above_band_gap_eV": 0.16, "onset_of_direct_absorption_at_10_per_μm_eV": 2.45, "direct_absorption_at_589_nm_per_μm": 0, "efficiency_of_an_ideal_solar_cell_0.5_μm_thick_by_direct_absorption_percent": 16.1}, "ground_state": {"method": "r²SCAN", "program": "dft", "energy_above_hull_meV_per_atom": 7, "magnetic_order": "antiferromagnetic"}, "notes_on_the_results": {"notes": ["Every transition is moved up by 1.16 eV, which makes the least direct gap 2.14 eV, as in HSE06. That is also its band gap.", "The transition across r²SCAN's least direct gap is weak: its Kane energy 2|p|²/m is 0.02 eV, as a mean over polarisations (0.03 across c and 0.00 along c). No transition at that point up to 3.0 eV higher has a mean Kane energy of 1 eV.", "The polarisations' onsets lie close together: their spread, from where one reaches 1 per μm to where all do, is 0.04 eV.", "Up to 9 eV, the mean ε₂, smoothed by 0.1 eV, has peaks of 5.2 at 2.9 eV, 6.5 at 4.3 eV and 5.1 at 6.7 eV.", "The mean index rises by 0.4996 from 656 to 486 nm, for an Abbe number of 3.9, which doesn't count, since the crystal absorbs at or near those wavelengths.", "Sunlight (AM1.5G) offers 11.7 mA/cm² above the band gap of 2.14 eV, of which a film 500 nm thick on a mirror, with no reflection at its front, absorbs 9.5. With only the radiative loss of a perfect absorber with that gap, a film's efficiency would be 16.1%. That is as uncertain as the absorption near the edge.", "The shift exceeds the gap that it corrects, so the strength of the absorption near the edge is uncertain. Where that absorption is strong, the index is uncertain too, even at long wavelengths. In a magnet one shift for all transitions is crude, and those within an ion's own shell, which colour many such crystals, are missing. Its magnetic order, with its orbitals, has less symmetry than the given structure, and so adds to any difference between polarisations. Domains, or warmth, would average that part out. With Tl, spin–orbit coupling could lower the edge by anything from almost nothing to about 1.2 eV, and no value from this spectrum is corrected for that. If p, d or f levels of Tl form a band edge, spin–orbit coupling mixes them, which can brighten a weak or forbidden transition, though not one that parity forbids.", "The order of its spins splits polarisations that the given structure makes alike, so the spread of the onsets is unsure, and the birefringence may owe something to that order.", "The remaining notes are on the crystal's structure and ground state.", "A non-collinear magnetic order, of which none was calculated, is likely to be lower.", "Without a U, the gap in r²SCAN of a compound with moments on an open d shell can be several times too narrow."]}, "run_times": {"this_property": ["HSE06 single point with band energies (18 atoms, 36 k-points, bands at 6 k-points, spin-polarised): 40 s on 16 vCPUs (AMD EPYC).", "r²SCAN single point with independent-particle optics (18 atoms, 180 k-points, 90-point k-mesh for the optics, 138 bands, k·p interpolation between the k-points, spin-polarised): 74 s on 16 vCPUs (Intel Xeon).", "r²SCAN single point with independent-particle optics (18 atoms, 180 k-points, 1 k-point for the optics, 33 empty bands, spin-polarised): 59 s on 16 vCPUs (Intel Xeon).", "Together these used 46 vCPU-minutes."]}}